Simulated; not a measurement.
{"formula": "CaTi2IrO8", "space_group": "Cmmm", "property": "Bader charges", "method": {"name": "r²SCAN, with Bader's analysis of the density", "program": "our DFT code", "known_error": "In our tests on over 100 crystals, our DFT code's and VASP's mean charges of an element differed by 0.01 e in the median, and by about 0.3 e at most, in perchlorates, where our DFT code's match a calculation with all the electrons."}, "notes": ["Sites are numbered by element in the order of the structure's list, and are given only where an element's atoms differ by 0.05 e or more.", "A Bader charge is not an oxidation state: in a salt it's usually smaller, and in an alloy it also counts how the atoms share the space.", "Our own script averages the atoms' charges, and gives any maximum of the density on a bond between two like atoms of a non-metal or metalloid to those atoms.", "The values leave out spin–orbit coupling.", "The remaining notes are on the crystal's structure and ground state.", "The ground state's two gaps alone don't show whether spin–orbit coupling has inverted the bands.", "The magnetic orders were compared without spin–orbit coupling, which is strong on Ir, and can change which is lowest.", "r²SCAN can choose the wrong magnetic order, or give one to a crystal that really has none."], "caution": "The crystal's structure or ground state is in some doubt; see the notes after the results.", "values": {"mean_charges_e": {"Ca": 1.6, "Ti": 2.34, "Ir": 2.32, "O": -1.07}, "charges_of_unlike_sites_e": {"O1": -1.18, "O2": -1.03, "O3": -1.04}, "mean_basin_volumes_Å3": {"Ca": 10.6, "Ti": 7.2, "Ir": 10.5, "O": 12.7}}, "structure": {"cell": {"a": 6.522, "b": 6.732, "c": 6.237}, "sites": [["Ca", "2a", 0, 0, 0], ["Ti", "4l", 0, 0.5, 0.2387], ["Ir", "2d", 0, 0, 0.5], ["O", "4i", 0, 0.3254, 0], ["O", "4j", 0, 0.2896, 0.5], ["O", "8o", 0.2107, 0, 0.2874]], "relaxed_in": "r²SCAN", "starting_structure": "a calculated one from the Alexandria database"}, "ground_state": {"method": "r²SCAN", "program": "our DFT code", "energy_above_hull_meV_per_atom": 105, "magnetic_order": "antiferromagnetic"}, "notes_on_the_results": {"notes": ["The remaining notes are on the crystal's structure and ground state.", "Without a U, the gap in r²SCAN of a compound with moments on an open d shell can be several times too narrow."]}, "run_times": {"this_property": ["Our DFT code, r²SCAN single point with Bader charges (24 atoms, 384 k-points, spin-polarised): 39 s on 16 vCPUs (AMD EPYC)."]}}